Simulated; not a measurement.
{"formula": "NdAlO3", "space_group": "Pm-3m", "property": "band gap", "method": {"name": "HSE06, without phonons or spin–orbit coupling", "program": "our DFT code"}, "notes": ["Real 4f levels can lie within the gap, and absorb light below it.", "The remaining notes are on the crystal's structure and ground state.", "A real form can lie above another if it is made at high pressure or temperature. DFT can also misrank two forms, as r²SCAN puts rutile above anatase, and hcp Co above bcc.", "Nd is calculated as trivalent, with its 4f electrons held in the core, so their moment and levels are left out. Its PAW file is pslibrary's, regenerated with an added f projector that was set by agreement with VASP."], "values": {"band_gap_eV": 4.33, "gap_type": "indirect", "valence_top_at": "R", "conduction_bottom_at": "Γ", "least_direct_gap_eV": 4.8, "least_direct_gap_at": "Γ"}, "structure": {"cell": {"a": 3.746}, "sites": [["Nd", "1a", 0, 0, 0], ["Al", "1b", 0.5, 0.5, 0.5], ["O", "3c", 0, 0.5, 0.5]], "relaxed_in": "r²SCAN", "starting_structure": "a calculated one from the Materials Project"}, "ground_state": {"method": "r²SCAN", "program": "our DFT code", "energy_above_hull_meV_per_atom": 21, "band_gap_eV": 3.39, "magnetic_order_without_4f_moments": "none"}, "notes_on_the_results": {"notes": ["The remaining notes are on the crystal's structure and ground state.", "The crystal lies 21 meV per atom above another structure of this formula, one from the Materials Project in space group R-3c."], "on_the_method": {"known_error": "In our tests on crystals other than halides to which it gave 4 to 6 eV, HSE06 missed 14 measured band gaps by 0.4 eV on average, nearly always too narrow, and 28 edges of absorption by as much, either way."}}, "run_times": {"this_property": ["Our DFT code, HSE06 single point with band energies (5 atoms, 5×5×5 k-mesh, bands at 2 k-points): 15 s on 16 vCPUs (AMD EPYC)."]}}